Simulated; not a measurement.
{"material": "amorphous SiO₂/largely crystalline HfO₂ with an oxide layer of 75% Ce and 25% Ac", "family": "dipole layers between amorphous silica and largely crystalline hafnia", "design": {"dopant": "Ac", "codopant": "Ce", "share": 75}, "added_cations_1e14_per_cm2": {"Ac": 1.81, "Ce": 5.44}, "method": "Learned potentials made this structure. NEP89 quenched the two films, and PET-MAD relaxed them, and then, with every mass set to 25 u, melted the middle of the stack at 5000 K, held it at 3200 K for 4.5 ps, cooled it to 1400 K in 9 ps and then to 100 K, and relaxed it. r²SCAN at 500 eV (PAW, Γ point, dipole correction) then relaxed it for up to 12 steps, towards 0.12 eV/Å. Atoms tagged 0 stayed where the potentials put them, and those tagged 2 moved as one body. The undoped stacks' and crystalline oxides' values were calculated beforehand in the DFT code, with the same PAW files. A threshold shift is the vacuum step of a blank, which is the same stack with a layer of HfO₂, less this stack's.", "check_against_measurements": "This method missed its check: for six elements, differences between mean shifts were 0.32 V off, where 0.25 was allowed and predicting no change gives 0.44. That supports a large change's direction, and not its size. The other quantities are unchecked. No measured shift was compared for Ac. No measured shift was compared for Ce.", "limits": "There is no silicon channel, gate metal or fixed charge, and the layer was put at the interface by hand. The potentials have no explicit long-range electrostatics. PET-MAD's energies favour large dipoles more than r²SCAN's do, so it probably exaggerates differences between layers. The slab's free faces can set its gap. The melt's height is fixed by an assumed volume for each oxide, which the added thickness mostly repeats.", "note": "This is one small glass. Its step scatters from glass to glass by 0.6 to 1.2 V, depending on the layer, so only the mean of many is a prediction. A state's shares are as the DFT code divides it among the atoms, and another division would give other shares.", "zero_of_the_shifts": "The blank only adds HfO₂ to HfO₂, which should shift nothing, yet its vacuum step lies 0.26 ± 0.05 V from that of the stack with no layer, for an unknown cause. So the zero of these shifts is unsure by about that much, and those from the blank were mostly more negative than the measured ones.", "threshold_shift_of_all_cells_V": {"mean": -0.595, "standard_error": 0.069, "cells": 121, "mean_from_the_stack_with_no_layer": -0.328}, "r2SCAN": {"vacuum_step_hafnia_less_silica_eV": -1.904, "slab_gap_eV": 1.404, "highest_filled_state_shares": {"O": 0.93, "Si": 0.02, "Hf": 0.0, "Ce": 0.02, "Ac": 0.02}, "lowest_empty_state_shares": {"O": 0.05, "Si": 0.0, "Hf": 0.0, "Ce": 0.95, "Ac": 0.0}, "threshold_shift_V": 0.008, "largest_force_left_eV_per_angstrom": 0.111, "dopants": {"Ac": {"effective_coordination_number": 6.23, "oxygen_bond_angstrom": 2.576, "share_of_its_oxygens_on_Si": 0.55, "share_of_its_oxygens_on_Hf": 0.36}, "Ce": {"effective_coordination_number": 5.55, "oxygen_bond_angstrom": 2.256, "share_of_its_oxygens_on_Si": 0.28, "share_of_its_oxygens_on_Hf": 0.69}}, "Si_O_Si_bridges": 42, "oxygens_on_one_Si": 12, "O_O_bonds": 0}, "structure_from_the_learned_potentials": {"cell_angstrom": [10.5, 10.5, 30.0], "elements": "O O O O Si Si O Si Si Si Si O O Si O O O O Si O O O Si O O O Si Si O Si Si Si Si O O O O Si O O O Si O Si O O O O Si O O O O O O Si Si O Si O O O O O Si O O O O Si O O Hf O O O O O O O O O O O O O O Hf O Hf O Hf O O Hf O O O O O Hf Hf O Hf O O O O O Hf O Hf Hf Hf O Hf O Hf O Hf O O O O O O Hf Hf Hf O Hf O O O Hf Hf Hf O O O O Hf Hf O O O Ce O O Ce Ce O O Ac O O Ce O O O Ce Ce O O O Ac O", "tags": "11100110101111110100100100100100010101110111101110000011010011101010010111211112112221122211221212112121222222211222121212121112221211212112111211111111111111111111111", "positions_angstrom": [[1.509, 3.124, 10.836], [4.347, 5.324, 18.294], [0.152, 5.758, 13.803], [1.158, 9.436, 7.544], [10.282, 9.322, 8.351], [6.393, 5.464, 12.504], [6.12, 0.439, 19.483], [3.871, 9.848, 6.859], [0.829, 2.417, 12.149], [7.702, 5.45, 6.81], [4.276, 0.057, 9.669], [4.771, 7.441, 11.334], [1.447, 5.564, 11.411], [7.38, 3.053, 13.867], [6.254, 9.512, 12.242], [8.046, 8.324, 14.822], [6.388, 6.367, 6.611], [4.728, 8.462, 14.039], [8.786, 3.986, 9.203], [4.925, 8.612, 6.689], [10.222, 4.585, 9.597], [4.45, 1.598, 9.18], [5.206, 7.167, 7.372], [7.986, 8.588, 10.534], [5.641, 7.363, 8.937], [8.546, 9.056, 5.771], [5.495, 8.115, 12.644], [4.771, 2.083, 7.667], [7.656, 3.997, 6.076], [1.246, 4.575, 10.161], [1.164, 9.407, 5.933], [3.706, 4.853, 8.267], [9.131, 0.048, 6.174], [4.68, 5.076, 9.567], [3.899, 6.18, 7.331], [7.988, 3.326, 10.444], [9.299, 10.493, 7.803], [8.253, 2.025, 11.371], [9.765, 2.171, 11.871], [4.925, 4.878, 12.642], [9.624, 7.906, 7.89], [9.484, 8.692, 11.186], [10.474, 2.673, 16.588], [9.113, 9.41, 14.193], [5.769, 9.927, 9.715], [0.422, 7.996, 5.524], [3.629, 10.498, 11.139], [6.73, 5.806, 10.946], [5.42, 6.393, 10.199], [3.931, 3.467, 7.435], [6.352, 2.299, 7.535], [4.395, 0.877, 6.624], [0.125, 0.099, 5.467], [2.744, 9.601, 5.674], [9.297, 9.553, 12.569], [3.046, 0.675, 12.521], [9.46, 7.758, 6.254], [10.055, 7.269, 11.655], [7.792, 2.586, 6.881], [8.871, 6.288, 6.034], [7.314, 1.971, 12.687], [7.851, 0.658, 10.629], [6.096, 8.084, 19.509], [8.246, 1.367, 5.891], [6.958, 9.817, 10.781], [8.867, 2.793, 8.092], [1.081, 3.207, 13.558], [2.251, 5.004, 8.966], [7.91, 5.144, 8.416], [0.73, 6.521, 12.499], [3.472, 9.816, 8.446], [10.404, 9.337, 9.98], [1.986, 9.459, 18.16], [7.151, 6.549, 17.286], [1.625, 9.53, 24.53], [8.56, 6.155, 20.89], [1.496, 0.967, 12.19], [5.75, 5.3, 15.472], [3.433, 2.262, 16.209], [6.867, 6.031, 24.533], [0.579, 9.482, 19.878], [8.758, 9.514, 17.094], [1.939, 7.779, 22.713], [9.682, 9.534, 24.48], [9.679, 6.039, 24.488], [5.601, 5.828, 20.549], [3.059, 0.659, 18.764], [5.72, 0.782, 24.102], [4.47, 4.289, 22.52], [8.312, 6.035, 23.011], [3.625, 9.528, 20.867], [4.327, 7.629, 20.381], [4.469, 0.782, 22.515], [7.195, 4.284, 22.717], [7.186, 6.231, 19.414], [7.194, 0.783, 22.717], [1.716, 4.658, 16.231], [4.425, 6.042, 24.478], [3.082, 6.02, 20.93], [3.098, 7.791, 18.784], [5.723, 4.283, 24.105], [4.291, 0.94, 20.318], [7.193, 7.783, 22.72], [4.128, 4.402, 20.124], [1.942, 0.782, 22.713], [9.722, 0.783, 22.527], [9.681, 2.533, 24.482], [6.868, 9.533, 24.533], [1.94, 4.286, 22.708], [3.057, 9.531, 22.997], [4.426, 9.534, 24.47], [9.909, 0.679, 20.406], [9.878, 7.857, 20.433], [0.477, 0.781, 24.108], [9.721, 4.286, 22.528], [5.719, 7.782, 24.106], [8.624, 7.783, 18.886], [0.478, 4.282, 24.109], [9.3, 5.362, 16.257], [0.475, 7.78, 24.111], [6.111, 2.803, 14.841], [1.624, 6.028, 24.531], [8.622, 9.534, 20.914], [1.624, 2.535, 24.524], [7.544, 4.293, 18.804], [3.165, 2.586, 20.914], [7.258, 2.274, 19.288], [3.06, 6.033, 23.0], [8.31, 9.533, 23.009], [4.427, 2.534, 24.469], [9.278, 0.996, 16.684], [6.868, 2.533, 24.529], [2.182, 4.293, 18.968], [2.982, 10.191, 13.805], [8.312, 2.533, 23.008], [7.243, 9.481, 18.533], [3.059, 2.534, 22.995], [0.478, 2.299, 19.746], [3.085, 9.623, 16.457], [9.722, 7.78, 22.527], [1.132, 7.716, 17.128], [2.596, 6.054, 17.612], [0.035, 4.2, 15.091], [4.469, 7.782, 22.517], [8.676, 3.153, 14.852], [3.919, 1.884, 13.137], [0.462, 4.362, 20.434], [3.506, 6.733, 15.943], [5.379, 2.794, 19.791], [5.76, 7.386, 15.775], [9.425, 7.554, 16.539], [0.668, 0.361, 17.399], [8.668, 0.694, 18.844], [3.672, 4.036, 14.337], [7.505, 4.53, 13.18], [8.884, 0.392, 14.822], [7.3, 4.303, 16.531], [8.488, 2.336, 20.871], [1.918, 7.482, 13.012], [10.5, 8.796, 14.839], [2.264, 8.41, 14.855], [1.885, 2.377, 17.621], [7.522, 2.11, 17.23], [6.492, 6.946, 13.232], [0.514, 6.308, 19.76], [4.863, 0.564, 15.297], [6.05, 9.373, 16.916]]}, "structure_after_r2SCAN": {"cell_angstrom": [10.5, 10.5, 30.0], "elements": "O O O O Si Si O Si Si Si Si O O Si O O O O Si O O O Si O O O Si Si O Si Si Si Si O O O O Si O O O Si O Si O O O O Si O O O O O O Si Si O Si O O O O O Si O O O O Si O O Hf O O O O O O O O O O O O O O Hf O Hf O Hf O O Hf O O O O O Hf Hf O Hf O O O O O Hf O Hf Hf Hf O Hf O Hf O Hf O O O O O O Hf Hf Hf O Hf O O O Hf Hf Hf O O O O Hf Hf O O O Ce O O Ce Ce O O Ac O O Ce O O O Ce Ce O O O Ac O", "tags": "11100110101111110100100100100100010101110111101110000011010011101010010111211112112221122211221212112121222222211222121212121112221211212112111211111111111111111111111", "positions_angstrom": [[1.581, 3.053, 10.706], [4.636, 5.268, 18.161], [0.315, 5.846, 13.868], [1.158, 9.436, 7.544], [10.282, 9.322, 8.351], [6.596, 5.441, 12.396], [6.437, 0.344, 19.378], [3.871, 9.848, 6.859], [0.935, 2.361, 12.034], [7.702, 5.45, 6.81], [4.334, 0.041, 9.624], [4.849, 7.373, 11.338], [1.433, 5.456, 11.429], [7.586, 3.036, 13.761], [6.345, 9.482, 12.146], [8.269, 8.233, 14.744], [6.388, 6.367, 6.611], [4.911, 8.411, 13.995], [8.786, 3.986, 9.203], [4.925, 8.612, 6.689], [10.226, 4.566, 9.597], [4.45, 1.598, 9.18], [5.206, 7.167, 7.372], [8.049, 8.54, 10.463], [5.641, 7.363, 8.937], [8.546, 9.056, 5.771], [5.642, 8.068, 12.579], [4.771, 2.083, 7.667], [7.656, 3.997, 6.076], [1.253, 4.531, 10.131], [1.164, 9.407, 5.933], [3.706, 4.853, 8.267], [9.131, 0.048, 6.174], [4.708, 5.051, 9.551], [3.899, 6.18, 7.331], [8.012, 3.296, 10.44], [9.299, 10.493, 7.803], [8.353, 1.962, 11.286], [9.879, 2.095, 11.744], [5.145, 4.833, 12.549], [9.624, 7.906, 7.89], [9.537, 8.634, 11.136], [10.752, 2.553, 16.421], [9.295, 9.365, 14.118], [5.84, 9.932, 9.611], [0.422, 7.996, 5.524], [3.742, 10.418, 11.106], [6.854, 5.808, 10.833], [5.476, 6.351, 10.169], [3.931, 3.467, 7.435], [6.352, 2.299, 7.535], [4.395, 0.877, 6.624], [0.125, 0.099, 5.467], [2.744, 9.601, 5.674], [9.387, 9.518, 12.502], [3.179, 0.634, 12.456], [9.46, 7.758, 6.254], [10.083, 7.207, 11.635], [7.792, 2.586, 6.881], [8.871, 6.288, 6.034], [7.473, 1.904, 12.64], [7.94, 0.612, 10.536], [6.391, 7.97, 19.37], [8.246, 1.367, 5.891], [7.029, 9.784, 10.671], [8.867, 2.793, 8.092], [1.189, 3.199, 13.417], [2.251, 5.004, 8.966], [7.91, 5.144, 8.416], [0.804, 6.517, 12.463], [3.472, 9.816, 8.446], [10.46, 9.31, 9.97], [2.289, 9.358, 18.033], [7.431, 6.473, 17.174], [1.994, 9.422, 24.387], [8.879, 6.081, 20.761], [1.626, 0.929, 12.147], [6.02, 5.257, 15.369], [3.717, 2.194, 16.118], [7.236, 5.923, 24.39], [0.899, 9.377, 19.76], [9.016, 9.424, 16.977], [2.308, 7.671, 22.571], [10.051, 9.426, 24.338], [10.048, 5.931, 24.345], [5.916, 5.733, 20.425], [3.34, 0.558, 18.654], [6.088, 0.674, 23.959], [4.838, 4.181, 22.377], [8.68, 5.927, 22.868], [3.956, 9.417, 20.73], [4.628, 7.522, 20.231], [4.838, 0.674, 22.372], [7.564, 4.176, 22.574], [7.506, 6.142, 19.3], [7.563, 0.675, 22.574], [1.962, 4.571, 16.117], [4.794, 5.934, 24.336], [3.381, 5.879, 20.785], [3.39, 7.694, 18.651], [6.092, 4.175, 23.962], [4.596, 0.841, 20.175], [7.562, 7.675, 22.577], [4.502, 4.304, 19.965], [2.311, 0.674, 22.57], [10.09, 0.675, 22.384], [10.05, 2.425, 24.339], [7.237, 9.425, 24.39], [2.309, 4.178, 22.565], [3.426, 9.423, 22.854], [4.795, 9.426, 24.327], [10.225, 0.571, 20.265], [10.205, 7.745, 20.286], [0.846, 0.673, 23.965], [10.09, 4.178, 22.385], [6.088, 7.674, 23.963], [8.95, 7.678, 18.746], [0.846, 4.174, 23.966], [9.551, 5.238, 16.257], [0.844, 7.672, 23.969], [6.339, 2.786, 14.764], [1.992, 5.92, 24.388], [8.956, 9.426, 20.764], [1.993, 2.427, 24.382], [7.762, 4.2, 18.704], [3.463, 2.517, 20.767], [7.569, 2.174, 19.169], [3.429, 5.925, 22.857], [8.678, 9.425, 22.866], [4.796, 2.426, 24.326], [9.544, 0.901, 16.583], [7.237, 2.425, 24.386], [2.5, 4.174, 18.797], [3.144, 10.146, 13.734], [8.68, 2.425, 22.865], [7.54, 9.38, 18.426], [3.427, 2.426, 22.852], [0.796, 2.22, 19.617], [3.357, 9.514, 16.336], [10.091, 7.672, 22.384], [1.386, 7.616, 17.005], [2.842, 5.97, 17.478], [0.266, 4.136, 15.004], [4.838, 7.674, 22.374], [8.895, 3.146, 14.73], [4.077, 1.836, 13.039], [0.996, 4.242, 20.367], [3.736, 6.639, 15.811], [5.67, 2.67, 19.626], [5.984, 7.334, 15.718], [9.682, 7.447, 16.387], [0.94, 0.256, 17.295], [8.978, 0.607, 18.717], [3.908, 3.98, 14.264], [7.725, 4.501, 13.05], [9.03, 0.342, 14.741], [7.542, 4.231, 16.44], [8.81, 2.211, 20.738], [2.02, 7.519, 12.831], [10.707, 8.797, 14.745], [2.466, 8.334, 14.719], [2.163, 2.247, 17.469], [7.825, 2.042, 17.118], [6.688, 6.924, 13.133], [0.835, 6.168, 19.614], [5.12, 0.472, 15.105], [6.32, 9.272, 16.833]]}, "run_times": ["melt and quench of 2 cells with the learned potential PET-MAD, 64 runs (167 atoms): 2,176 to 5,663 s each on 4 vCPUs (AMD EPYC, Intel Xeon).", "r²SCAN relaxation, 126 runs (167 atoms): 623 to 8,731 s each on 16 vCPUs (AMD EPYC, Intel Xeon).", "HSE06 single point, 4 runs (167 atoms): 1,169 to 1,828 s each on 16 vCPUs (AMD EPYC, Intel Xeon).", "r²SCAN relaxation, with no result as it passed its time limit: 21,604 s on 16 vCPUs (Intel Xeon)."]}